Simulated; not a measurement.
{"material": "amorphous Hf₀.₈Ti₀.₂O₂ on GaN", "family": "amorphous insulators on GaN and silicon carbide", "design": {"channel": "GaN", "host": "Hf", "guest": "Ti", "share": 0.2, "nitrogen": 0}, "what": "one periodic stack of amorphous Hf₀.₈Ti₀.₂O₂ and GaN(0001), with two interfaces", "formula": "Ga120Hf28Ti7H18N120O79", "method": "Quenched from the melt with the learned potential PET-MAD, and partly relaxed in r²SCAN with the channel's inner planes held. The barriers use this stack's line-up, HSE06 edges for the channel, and dielectric-dependent PBE0 edges for the vibrating glass. The channel is two mirrored halves, whose backs are capped with hydrogen and face each other across a gap.", "check_against_measurements": {"summary": "Barriers for holes were compared with 18 photoemission values from three groups, mostly of simple oxides on GaN. A change of insulator within one group's values was 0.63 eV off, against 1.03 eV for predicting no change, but among the metal oxides alone it was hardly better than predicting no change. Barriers for electrons failed the same check (1.6 eV off, no better than no change), and oxynitrides, the interface's own dipole and the other properties are unchecked.", "properties": {"barrier for holes": {"bar": "missed, with an error in a change of 0.63 eV, where 0.5 was allowed and predicting no change gives 1.03", "least_change_taken_as_resolved": "0.65 eV"}}, "failed": {"barrier for electrons": "an error in a change of 1.63 eV, against a bar of 0.50 and 1.60 for predicting no change"}}, "known_limit": "Against 12 measured cases on GaN and SiC, ten of this method's conduction edges were within about 0.8 eV, as often high as low. MgO's was about 3 eV too low, and that of an oxide of Al and Ti 1.5 eV too high. So a change in the barrier for electrons between insulators was no better than predicting none.", "caveats": ["By our own rule, a cell is partly crystallised if its cations' strongest Bragg peak is over half a perfect crystal's. Glassy ones have 0.15 to 0.4 of it, and some lie between.", "The hybrid's gaps of these glasses can miss those of real films by about 2 eV either way. Silica's is 9.9 eV against a measured 8.9 (Afanas'ev and Stesmans, 2000), and MgO's barriers on GaN are 2.3 eV for holes and 0.1 for electrons, against a measured 1.2 and 2.8 (Supardan and colleagues, 2019)."], "against_photoemission": "This very pair wasn't compared. In the check's HfO₂ on GaN, the barrier for holes is 0.31 eV above the median of 2 series of measurements (whose values span 1.3 eV). This design may miss by another amount.", "quench_ps": 13.8, "partly_crystallised": false, "strongest_bragg_peak_of_the_cations": 0.33, "barriers_ev": {"electrons": 0.843, "holes": 1.596}, "r2scan_gap_at_one_k_point_ev": 2.257, "largest_force_left_ev_angstrom": 0.078, "structure_from_learned_potential": {"lattice_angstrom": [[9.567, 5.524, 0.0], [-9.567, 5.524, 0.0], [0.0, 0.0, 44.951]], "sites_fractional": [["Ga", 0.9933, 0.4982, 0.6229], ["Ga", 0.163, 0.8321, 0.6244], ["Ga", 0.9993, 0.0012, 0.6226], ["Ga", 0.161, 0.3327, 0.6255], ["Ga", 0.3235, 0.6617, 0.6244], ["Ga", 0.3319, 0.1704, 0.6259], ["Ga", 0.5023, 0.4995, 0.6238], ["Ga", 0.6573, 0.8291, 0.6242], ["Ga", 0.4953, 0.9995, 0.6255], ["Ga", 0.6642, 0.3324, 0.6248], ["Ga", 0.8296, 0.6743, 0.6228], ["Ga", 0.8284, 0.162, 0.626], ["N", 0.1616, 0.665, 0.6096], ["N", 0.3298, 0.0016, 0.6112], ["N", 0.166, 0.1705, 0.6101], ["N", 0.3311, 0.498, 0.6118], ["N", 0.4911, 0.8301, 0.6102], ["N", 0.4986, 0.333, 0.6094], ["N", 0.6611, 0.6672, 0.6086], ["N", 0.8271, 0.9942, 0.6104], ["N", 0.6639, 0.1642, 0.611], ["N", 0.8288, 0.5038, 0.6107], ["N", 0.9997, 0.8355, 0.6087], ["N", 0.9939, 0.3299, 0.6099], ["Ga", 0.1664, 0.6668, 0.5663], ["Ga", 0.3331, 0.0007, 0.5673], ["Ga", 0.1675, 0.1678, 0.5668], ["Ga", 0.3331, 0.4996, 0.5672], ["Ga", 0.4988, 0.8331, 0.5668], ["Ga", 0.4998, 0.333, 0.5666], ["Ga", 0.6658, 0.6669, 0.5659], ["Ga", 0.8322, 0.9991, 0.5668], ["Ga", 0.6665, 0.1661, 0.5672], ["Ga", 0.8323, 0.5004, 0.5667], ["Ga", 0.0004, 0.8338, 0.566], ["Ga", 0.9992, 0.3322, 0.5667], ["N", 0.0, 0.5, 0.5522], ["N", 0.1667, 0.8333, 0.5522], ["N", 0.0, 0.0, 0.5522], ["N", 0.1667, 0.3333, 0.5522], ["N", 0.3333, 0.6667, 0.5522], ["N", 0.3333, 0.1667, 0.5522], ["N", 0.5, 0.5, 0.5522], ["N", 0.6667, 0.8333, 0.5522], ["N", 0.5, 0.0, 0.5522], ["N", 0.6667, 0.3333, 0.5522], ["N", 0.8333, 0.6667, 0.5522], ["N", 0.8333, 0.1667, 0.5522], ["Ga", 0.0, 0.5, 0.5086], ["Ga", 0.1667, 0.8333, 0.5086], ["Ga", 0.0, 0.0, 0.5086], ["Ga", 0.1667, 0.3333, 0.5086], ["Ga", 0.3333, 0.6667, 0.5086], ["Ga", 0.3333, 0.1667, 0.5086], ["Ga", 0.5, 0.5, 0.5086], ["Ga", 0.6667, 0.8333, 0.5086], ["Ga", 0.5, 0.0, 0.5086], ["Ga", 0.6667, 0.3333, 0.5086], ["Ga", 0.8333, 0.6667, 0.5086], ["Ga", 0.8333, 0.1667, 0.5086], ["N", 0.1667, 0.6667, 0.4944], ["N", 0.3333, 1.0, 0.4944], ["N", 0.1667, 0.1667, 0.4944], ["N", 0.3333, 0.5, 0.4944], ["N", 0.5, 0.8333, 0.4944], ["N", 0.5, 0.3333, 0.4944], ["N", 0.6667, 0.6667, 0.4944], ["N", 0.8333, 1.0, 0.4944], ["N", 0.6667, 0.1667, 0.4944], ["N", 0.8333, 0.5, 0.4944], ["N", 0.0, 0.8333, 0.4944], ["N", 1.0, 0.3333, 0.4944], ["Ga", 0.1667, 0.6667, 0.4509], ["Ga", 0.3333, 1.0, 0.4509], ["Ga", 0.1667, 0.1667, 0.4509], ["Ga", 0.3333, 0.5, 0.4509], ["Ga", 0.5, 0.8333, 0.4509], ["Ga", 0.5, 0.3333, 0.4509], ["Ga", 0.6667, 0.6667, 0.4509], ["Ga", 0.8333, 1.0, 0.4509], ["Ga", 0.6667, 0.1667, 0.4509], ["Ga", 0.8333, 0.5, 0.4509], ["Ga", 0.0, 0.8333, 0.4509], ["Ga", 1.0, 0.3333, 0.4509], ["N", 0.0, 0.5, 0.4366], ["N", 0.1667, 0.8333, 0.4366], ["N", 0.0, 0.0, 0.4366], ["N", 0.1667, 0.3333, 0.4366], ["N", 0.3333, 0.6667, 0.4366], ["N", 0.3333, 0.1667, 0.4366], ["N", 0.5, 0.5, 0.4366], ["N", 0.6667, 0.8333, 0.4366], ["N", 0.5, 0.0, 0.4366], ["N", 0.6667, 0.3333, 0.4366], ["N", 0.8333, 0.6667, 0.4366], ["N", 0.8333, 0.1667, 0.4366], ["Ga", 0.0, 0.5, 0.3931], ["Ga", 0.1667, 0.8333, 0.3931], ["Ga", 0.0, 0.0, 0.3931], ["Ga", 0.1667, 0.3333, 0.3931], ["Ga", 0.3333, 0.6667, 0.3931], ["Ga", 0.3333, 0.1667, 0.3931], ["Ga", 0.5, 0.5, 0.3931], ["Ga", 0.6667, 0.8333, 0.3931], ["Ga", 0.5, 0.0, 0.3931], ["Ga", 0.6667, 0.3333, 0.3931], ["Ga", 0.8333, 0.6667, 0.3931], ["Ga", 0.8333, 0.1667, 0.3931], ["N", 0.1667, 0.6667, 0.3788], ["N", 0.3333, 1.0, 0.3788], ["N", 0.1667, 0.1667, 0.3788], ["N", 0.3333, 0.5, 0.3788], ["N", 0.5, 0.8333, 0.3788], ["N", 0.5, 0.3333, 0.3788], ["N", 0.6667, 0.6667, 0.3788], ["N", 0.8333, 1.0, 0.3788], ["N", 0.6667, 0.1667, 0.3788], ["N", 0.8333, 0.5, 0.3788], ["N", 0.0, 0.8333, 0.3788], ["N", 1.0, 0.3333, 0.3788], ["H", 0.3333, 1.0, 0.3561], ["H", 0.1667, 0.1667, 0.3561], ["H", 0.3333, 0.5, 0.3561], ["H", 0.5, 0.8333, 0.3561], ["H", 0.6667, 0.6667, 0.3561], ["H", 0.6667, 0.1667, 0.3561], ["H", 0.8333, 0.5, 0.3561], ["H", 0.0, 0.8333, 0.3561], ["H", 1.0, 0.3333, 0.3561], ["Ga", 0.0043, 0.5045, 0.9978], ["Ga", 0.1675, 0.8324, 0.0], ["Ga", 0.0036, 0.0024, 0.9996], ["Ga", 0.1645, 0.3335, 0.9997], ["Ga", 0.3335, 0.6681, 0.0011], ["Ga", 0.3318, 0.1707, 0.9999], ["Ga", 0.5032, 0.506, 0.0009], ["Ga", 0.6636, 0.8383, 0.0001], ["Ga", 0.4971, 0.9989, 0.002], ["Ga", 0.6638, 0.3328, 0.0006], ["Ga", 0.8359, 0.6737, 0.0003], ["Ga", 0.8322, 0.1681, 0.0011], ["N", 0.1664, 0.6673, 0.0149], ["N", 0.3314, 0.0033, 0.0138], ["N", 0.1659, 0.1686, 0.0147], ["N", 0.3324, 0.4986, 0.0138], ["N", 0.4996, 0.8352, 0.0159], ["N", 0.4996, 0.3365, 0.0145], ["N", 0.6686, 0.6727, 0.0147], ["N", 0.8356, 0.0014, 0.0134], ["N", 0.6648, 0.1679, 0.0153], ["N", 0.8336, 0.5024, 0.0121], ["N", 0.0026, 0.8366, 0.0147], ["N", 0.9993, 0.3363, 0.0136], ["Ga", 0.1664, 0.6667, 0.0577], ["Ga", 0.3327, 0.0004, 0.0575], ["Ga", 0.1665, 0.1668, 0.0577], ["Ga", 0.3331, 0.4995, 0.0575], ["Ga", 0.5001, 0.8334, 0.0584], ["Ga", 0.4998, 0.3335, 0.0578], ["Ga", 0.6672, 0.6678, 0.0578], ["Ga", 0.8339, 0.9998, 0.0574], ["Ga", 0.6664, 0.1669, 0.0582], ["Ga", 0.834, 0.5005, 0.0568], ["Ga", 0.0006, 0.8341, 0.0577], ["Ga", 0.0002, 0.3343, 0.0573], ["N", 0.0, 0.5, 0.072], ["N", 0.1667, 0.8333, 0.072], ["N", 0.0, 0.0, 0.072], ["N", 0.1667, 0.3333, 0.072], ["N", 0.3333, 0.6667, 0.072], ["N", 0.3333, 0.1667, 0.072], ["N", 0.5, 0.5, 0.072], ["N", 0.6667, 0.8333, 0.072], ["N", 0.5, 0.0, 0.072], ["N", 0.6667, 0.3333, 0.072], ["N", 0.8333, 0.6667, 0.072], ["N", 0.8333, 0.1667, 0.072], ["Ga", 0.0, 0.5, 0.1156], ["Ga", 0.1667, 0.8333, 0.1156], ["Ga", 0.0, 0.0, 0.1156], ["Ga", 0.1667, 0.3333, 0.1156], ["Ga", 0.3333, 0.6667, 0.1156], ["Ga", 0.3333, 0.1667, 0.1156], ["Ga", 0.5, 0.5, 0.1156], ["Ga", 0.6667, 0.8333, 0.1156], ["Ga", 0.5, 0.0, 0.1156], ["Ga", 0.6667, 0.3333, 0.1156], ["Ga", 0.8333, 0.6667, 0.1156], ["Ga", 0.8333, 0.1667, 0.1156], ["N", 0.1667, 0.6667, 0.1298], ["N", 0.3333, 1.0, 0.1298], ["N", 0.1667, 0.1667, 0.1298], ["N", 0.3333, 0.5, 0.1298], ["N", 0.5, 0.8333, 0.1298], ["N", 0.5, 0.3333, 0.1298], ["N", 0.6667, 0.6667, 0.1298], ["N", 0.8333, 1.0, 0.1298], ["N", 0.6667, 0.1667, 0.1298], ["N", 0.8333, 0.5, 0.1298], ["N", 0.0, 0.8333, 0.1298], ["N", 1.0, 0.3333, 0.1298], ["Ga", 0.1667, 0.6667, 0.1733], ["Ga", 0.3333, 1.0, 0.1733], ["Ga", 0.1667, 0.1667, 0.1733], ["Ga", 0.3333, 0.5, 0.1733], ["Ga", 0.5, 0.8333, 0.1733], ["Ga", 0.5, 0.3333, 0.1733], ["Ga", 0.6667, 0.6667, 0.1733], ["Ga", 0.8333, 1.0, 0.1733], ["Ga", 0.6667, 0.1667, 0.1733], ["Ga", 0.8333, 0.5, 0.1733], ["Ga", 0.0, 0.8333, 0.1733], ["Ga", 1.0, 0.3333, 0.1733], ["N", 0.0, 0.5, 0.1876], ["N", 0.1667, 0.8333, 0.1876], ["N", 0.0, 0.0, 0.1876], ["N", 0.1667, 0.3333, 0.1876], ["N", 0.3333, 0.6667, 0.1876], ["N", 0.3333, 0.1667, 0.1876], ["N", 0.5, 0.5, 0.1876], ["N", 0.6667, 0.8333, 0.1876], ["N", 0.5, 0.0, 0.1876], ["N", 0.6667, 0.3333, 0.1876], ["N", 0.8333, 0.6667, 0.1876], ["N", 0.8333, 0.1667, 0.1876], ["Ga", 0.0, 0.5, 0.2311], ["Ga", 0.1667, 0.8333, 0.2311], ["Ga", 0.0, 0.0, 0.2311], ["Ga", 0.1667, 0.3333, 0.2311], ["Ga", 0.3333, 0.6667, 0.2311], ["Ga", 0.3333, 0.1667, 0.2311], ["Ga", 0.5, 0.5, 0.2311], ["Ga", 0.6667, 0.8333, 0.2311], ["Ga", 0.5, 0.0, 0.2311], ["Ga", 0.6667, 0.3333, 0.2311], ["Ga", 0.8333, 0.6667, 0.2311], ["Ga", 0.8333, 0.1667, 0.2311], ["N", 0.1667, 0.6667, 0.2454], ["N", 0.3333, 1.0, 0.2454], ["N", 0.1667, 0.1667, 0.2454], ["N", 0.3333, 0.5, 0.2454], ["N", 0.5, 0.8333, 0.2454], ["N", 0.5, 0.3333, 0.2454], ["N", 0.6667, 0.6667, 0.2454], ["N", 0.8333, 1.0, 0.2454], ["N", 0.6667, 0.1667, 0.2454], ["N", 0.8333, 0.5, 0.2454], ["N", 0.0, 0.8333, 0.2454], ["N", 1.0, 0.3333, 0.2454], ["H", 0.3333, 1.0, 0.268], ["H", 0.1667, 0.1667, 0.268], ["H", 0.3333, 0.5, 0.268], ["H", 0.5, 0.8333, 0.268], ["H", 0.6667, 0.6667, 0.268], ["H", 0.6667, 0.1667, 0.268], ["H", 0.8333, 0.5, 0.268], ["H", 0.0, 0.8333, 0.268], ["H", 1.0, 0.3333, 0.268], ["O", 0.0353, 0.0225, 0.6639], ["O", 0.469, 0.0338, 0.774], ["O", 0.0519, 0.6708, 0.7719], ["O", 0.8394, 0.1302, 0.6655], ["O", 0.6811, 0.6849, 0.8549], ["O", 0.2458, 0.0742, 0.7721], ["Ti", 0.3274, 0.0184, 0.7438], ["Hf", 0.4966, 0.3477, 0.9344], ["O", 0.161, 0.1842, 0.7233], ["Hf", 0.989, 0.1483, 0.6903], ["O", 0.3858, 0.7259, 0.7786], ["O", 0.8483, 0.7213, 0.9597], ["Hf", 0.758, 0.752, 0.8085], ["O", 0.1482, 0.1112, 0.8484], ["O", 0.6412, 0.8314, 0.9589], ["O", 0.1483, 0.0109, 0.903], ["O", 0.9154, 0.9659, 0.7175], ["Hf", 0.4499, 0.8188, 0.9316], ["O", 0.0637, 0.4407, 0.8974], ["Hf", 0.3346, 0.1801, 0.8734], ["O", 0.1319, 0.8149, 0.6645], ["O", 0.5764, 0.3397, 0.783], ["O", 0.9961, 0.4851, 0.6637], ["Hf", 0.0293, 0.8443, 0.9334], ["O", 0.3471, 0.6789, 0.9616], ["Hf", 0.221, 0.211, 0.8074], ["O", 0.6384, 0.5385, 0.9061], ["O", 0.8189, 0.1678, 0.8639], ["O", 0.601, 0.7879, 0.6652], ["O", 0.3421, 0.3905, 0.7731], ["Hf", 0.043, 0.0018, 0.7525], ["O", 0.545, 0.523, 0.96], ["O", 0.2633, 0.5393, 0.7244], ["O", 0.795, 0.153, 0.961], ["O", 0.8523, 0.8176, 0.9049], ["O", 0.5328, 0.5054, 0.7184], ["O", 0.2657, 0.7352, 0.911], ["O", 0.7934, 0.5883, 0.8238], ["O", 0.8486, 0.6949, 0.7129], ["O", 0.5491, 0.5916, 0.7996], ["Ti", 0.9739, 0.4213, 0.7977], ["Hf", 0.3477, 0.555, 0.8053], ["O", 0.4601, 0.1758, 0.7264], ["O", 0.0401, 0.0123, 0.9579], ["O", 0.0165, 0.5483, 0.8264], ["Ti", 0.1569, 0.1834, 0.9351], ["O", 0.3163, 0.3006, 0.9084], ["Hf", 0.4972, 0.5816, 0.8731], ["O", 0.4812, 0.967, 0.666], ["O", 0.7561, 0.6339, 0.7678], ["O", 0.7812, 0.2718, 0.9112], ["O", 0.5523, 0.5127, 0.6644], ["O", 0.0026, 0.1423, 0.9039], ["Hf", 0.2131, 0.6618, 0.7491], ["Hf", 0.037, 0.737, 0.8147], ["O", 0.4696, 0.3915, 0.8584], ["Hf", 0.6121, 0.3853, 0.8287], ["Hf", 0.4248, 0.0227, 0.8206], ["O", 0.5149, 0.2318, 0.9031], ["Hf", 0.5646, 0.8934, 0.7572], ["O", 0.6912, 0.0901, 0.7449], ["O", 0.3639, 0.8521, 0.7294], ["O", 0.028, 0.5171, 0.9573], ["O", 0.6587, 0.327, 0.6652], ["O", 0.4118, 0.0521, 0.8654], ["O", 0.3877, 0.1961, 0.8242], ["Hf", 0.814, 0.6151, 0.8756], ["O", 0.6242, 0.2946, 0.9594], ["Ti", 0.9305, 0.2618, 0.8964], ["O", 0.729, 0.4094, 0.8666], ["Ti", 0.1139, 0.4799, 0.6881], ["O", 0.0526, 0.5864, 0.7188], ["O", 0.2347, 0.8616, 0.8181], ["O", 0.1471, 0.4796, 0.7779], ["O", 0.6968, 0.4034, 0.727], ["O", 0.3284, 0.2052, 0.959], ["O", 0.138, 0.3365, 0.6673], ["Hf", 0.7632, 0.0559, 0.8234], ["O", 0.9712, 0.655, 0.9078], ["O", 0.0141, 0.3182, 0.7165], ["O", 0.9788, 0.7977, 0.8547], ["O", 0.8963, 0.2425, 0.807], ["O", 0.3566, 0.2101, 0.6658], ["Hf", 0.0092, 0.8536, 0.6873], ["O", 0.1521, 0.8197, 0.9594], ["Hf", 0.682, 0.7036, 0.9355], ["Ti", 0.6539, 0.1473, 0.942], ["O", 0.6992, 0.8946, 0.7889], ["O", 0.1417, 0.2999, 0.9587], ["O", 0.3976, 0.633, 0.8452], ["O", 0.8469, 0.9452, 0.8385], ["O", 0.0667, 0.1698, 0.7768], ["Hf", 0.8819, 0.5733, 0.7406], ["O", 0.8404, 0.3993, 0.7699], ["O", 0.5245, 0.7051, 0.9084], ["O", 0.1421, 0.917, 0.7267], ["O", 0.2246, 0.3711, 0.8249], ["O", 0.9615, 0.8608, 0.791], ["Hf", 0.6304, 0.172, 0.876], ["O", 0.5646, 0.9668, 0.834], ["O", 0.292, 0.6436, 0.6675], ["O", 0.5865, 0.0187, 0.9085], ["O", 0.4967, 0.9913, 0.9608], ["Hf", 0.5192, 0.3327, 0.6888], ["Hf", 0.5578, 0.4859, 0.7613], ["Hf", 0.1706, 0.342, 0.7446], ["O", 0.5775, 0.7895, 0.7219], ["Hf", 0.664, 0.6792, 0.6918], ["O", 0.6316, 0.2159, 0.829], ["Ti", 0.0954, 0.5924, 0.9215], ["Hf", 0.647, 0.2382, 0.754], ["O", 0.8271, 0.742, 0.6612], ["Hf", 0.9808, 0.9718, 0.8729], ["Hf", 0.4481, 0.8083, 0.6881]]}, "structure_after_r2scan": {"lattice_angstrom": [[9.567, 5.524, 0.0], [-9.567, 5.524, 0.0], [0.0, 0.0, 44.951]], "sites_fractional": [["Ga", 0.9962, 0.4979, 0.6228], ["Ga", 0.165, 0.8314, 0.6239], ["Ga", 0.0015, 0.0004, 0.6224], ["Ga", 0.1632, 0.3322, 0.6251], ["Ga", 0.3262, 0.6616, 0.6243], ["Ga", 0.334, 0.1697, 0.6258], ["Ga", 0.5049, 0.499, 0.6238], ["Ga", 0.6597, 0.8281, 0.624], ["Ga", 0.4973, 0.9988, 0.6254], ["Ga", 0.6666, 0.3321, 0.6248], ["Ga", 0.8319, 0.6743, 0.6227], ["Ga", 0.8314, 0.1617, 0.6258], ["N", 0.1642, 0.6645, 0.6095], ["N", 0.3322, 0.0013, 0.6111], ["N", 0.1682, 0.1701, 0.61], ["N", 0.3337, 0.4979, 0.6116], ["N", 0.4937, 0.8298, 0.6102], ["N", 0.501, 0.3325, 0.6094], ["N", 0.6633, 0.6667, 0.6085], ["N", 0.8293, 0.9938, 0.6103], ["N", 0.6663, 0.164, 0.6111], ["N", 0.8313, 0.5037, 0.6108], ["N", 0.0017, 0.8351, 0.6085], ["N", 0.9962, 0.3297, 0.6098], ["Ga", 0.1666, 0.6668, 0.5663], ["Ga", 0.3335, 0.0007, 0.5672], ["Ga", 0.1678, 0.1678, 0.5667], ["Ga", 0.3335, 0.4995, 0.5671], ["Ga", 0.4991, 0.833, 0.5668], ["Ga", 0.5001, 0.333, 0.5666], ["Ga", 0.6661, 0.6668, 0.5659], ["Ga", 0.8325, 0.9991, 0.5668], ["Ga", 0.6668, 0.1661, 0.5672], ["Ga", 0.8326, 0.5004, 0.5668], ["Ga", 0.0005, 0.8337, 0.5659], ["Ga", 0.9994, 0.3321, 0.5666], ["N", 0.0, 0.5, 0.5522], ["N", 0.1667, 0.8333, 0.5522], ["N", 0.0, 0.0, 0.5522], ["N", 0.1667, 0.3333, 0.5522], ["N", 0.3333, 0.6667, 0.5522], ["N", 0.3333, 0.1667, 0.5522], ["N", 0.5, 0.5, 0.5522], ["N", 0.6667, 0.8333, 0.5522], ["N", 0.5, 0.0, 0.5522], ["N", 0.6667, 0.3333, 0.5522], ["N", 0.8333, 0.6667, 0.5522], ["N", 0.8333, 0.1667, 0.5522], ["Ga", 0.0, 0.5, 0.5086], ["Ga", 0.1667, 0.8333, 0.5086], ["Ga", 0.0, 0.0, 0.5086], ["Ga", 0.1667, 0.3333, 0.5086], ["Ga", 0.3333, 0.6667, 0.5086], ["Ga", 0.3333, 0.1667, 0.5086], ["Ga", 0.5, 0.5, 0.5086], ["Ga", 0.6667, 0.8333, 0.5086], ["Ga", 0.5, 0.0, 0.5086], ["Ga", 0.6667, 0.3333, 0.5086], ["Ga", 0.8333, 0.6667, 0.5086], ["Ga", 0.8333, 0.1667, 0.5086], ["N", 0.1667, 0.6667, 0.4944], ["N", 0.3333, 1.0, 0.4944], ["N", 0.1667, 0.1667, 0.4944], ["N", 0.3333, 0.5, 0.4944], ["N", 0.5, 0.8333, 0.4944], ["N", 0.5, 0.3333, 0.4944], ["N", 0.6667, 0.6667, 0.4944], ["N", 0.8333, 1.0, 0.4944], ["N", 0.6667, 0.1667, 0.4944], ["N", 0.8333, 0.5, 0.4944], ["N", 0.0, 0.8333, 0.4944], ["N", 1.0, 0.3333, 0.4944], ["Ga", 0.1667, 0.6667, 0.4509], ["Ga", 0.3333, 1.0, 0.4509], ["Ga", 0.1667, 0.1667, 0.4509], ["Ga", 0.3333, 0.5, 0.4509], ["Ga", 0.5, 0.8333, 0.4509], ["Ga", 0.5, 0.3333, 0.4509], ["Ga", 0.6667, 0.6667, 0.4509], ["Ga", 0.8333, 1.0, 0.4509], ["Ga", 0.6667, 0.1667, 0.4509], ["Ga", 0.8333, 0.5, 0.4509], ["Ga", 0.0, 0.8333, 0.4509], ["Ga", 1.0, 0.3333, 0.4509], ["N", 0.0, 0.5, 0.4366], ["N", 0.1667, 0.8333, 0.4366], ["N", 0.0, 0.0, 0.4366], ["N", 0.1667, 0.3333, 0.4366], ["N", 0.3333, 0.6667, 0.4366], ["N", 0.3333, 0.1667, 0.4366], ["N", 0.5, 0.5, 0.4366], ["N", 0.6667, 0.8333, 0.4366], ["N", 0.5, 0.0, 0.4366], ["N", 0.6667, 0.3333, 0.4366], ["N", 0.8333, 0.6667, 0.4366], ["N", 0.8333, 0.1667, 0.4366], ["Ga", 0.0, 0.5, 0.3931], ["Ga", 0.1667, 0.8333, 0.3931], ["Ga", 0.0, 0.0, 0.3931], ["Ga", 0.1667, 0.3333, 0.3931], ["Ga", 0.3333, 0.6667, 0.3931], ["Ga", 0.3333, 0.1667, 0.3931], ["Ga", 0.5, 0.5, 0.3931], ["Ga", 0.6667, 0.8333, 0.3931], ["Ga", 0.5, 0.0, 0.3931], ["Ga", 0.6667, 0.3333, 0.3931], ["Ga", 0.8333, 0.6667, 0.3931], ["Ga", 0.8333, 0.1667, 0.3931], ["N", 0.1667, 0.6667, 0.3788], ["N", 0.3333, 1.0, 0.3788], ["N", 0.1667, 0.1667, 0.3788], ["N", 0.3333, 0.5, 0.3788], ["N", 0.5, 0.8333, 0.3788], ["N", 0.5, 0.3333, 0.3788], ["N", 0.6667, 0.6667, 0.3788], ["N", 0.8333, 1.0, 0.3788], ["N", 0.6667, 0.1667, 0.3788], ["N", 0.8333, 0.5, 0.3788], ["N", 0.0, 0.8333, 0.3788], ["N", 1.0, 0.3333, 0.3788], ["H", 0.3333, 1.0, 0.3561], ["H", 0.1667, 0.1667, 0.3561], ["H", 0.3333, 0.5, 0.3561], ["H", 0.5, 0.8333, 0.3561], ["H", 0.6667, 0.6667, 0.3561], ["H", 0.6667, 0.1667, 0.3561], ["H", 0.8333, 0.5, 0.3561], ["H", 0.0, 0.8333, 0.3561], ["H", 1.0, 0.3333, 0.3561], ["Ga", 0.0063, 0.5037, 0.9974], ["Ga", 0.1696, 0.8318, 0.0001], ["Ga", 0.0055, 0.001, 0.9993], ["Ga", 0.1659, 0.3324, 0.9994], ["Ga", 0.3352, 0.6667, 0.001], ["Ga", 0.3335, 0.1698, 0.9998], ["Ga", 0.505, 0.5045, 0.0006], ["Ga", 0.6652, 0.8368, 0.9998], ["Ga", 0.4984, 0.9973, 0.0016], ["Ga", 0.6653, 0.3311, 0.0004], ["Ga", 0.8374, 0.6726, 0.0002], ["Ga", 0.834, 0.1666, 0.0009], ["N", 0.168, 0.6661, 0.0148], ["N", 0.3336, 0.0029, 0.0137], ["N", 0.1674, 0.1678, 0.0145], ["N", 0.3341, 0.497, 0.0137], ["N", 0.5014, 0.8342, 0.0158], ["N", 0.5014, 0.3353, 0.0143], ["N", 0.6701, 0.6716, 0.0145], ["N", 0.8374, 0.0002, 0.0133], ["N", 0.6666, 0.1664, 0.015], ["N", 0.8353, 0.5013, 0.0119], ["N", 0.0042, 0.8358, 0.0146], ["N", 0.0009, 0.3353, 0.0134], ["Ga", 0.1665, 0.6664, 0.0577], ["Ga", 0.333, 0.0004, 0.0575], ["Ga", 0.1666, 0.1668, 0.0576], ["Ga", 0.3332, 0.4992, 0.0574], ["Ga", 0.5004, 0.8334, 0.0583], ["Ga", 0.5, 0.3335, 0.0577], ["Ga", 0.6673, 0.6676, 0.0577], ["Ga", 0.8341, 0.9996, 0.0573], ["Ga", 0.6665, 0.1666, 0.0581], ["Ga", 0.8342, 0.5004, 0.0568], ["Ga", 0.0008, 0.8341, 0.0577], ["Ga", 0.0005, 0.3343, 0.0572], ["N", 0.0, 0.5, 0.072], ["N", 0.1667, 0.8333, 0.072], ["N", 0.0, 0.0, 0.072], ["N", 0.1667, 0.3333, 0.072], ["N", 0.3333, 0.6667, 0.072], ["N", 0.3333, 0.1667, 0.072], ["N", 0.5, 0.5, 0.072], ["N", 0.6667, 0.8333, 0.072], ["N", 0.5, 0.0, 0.072], ["N", 0.6667, 0.3333, 0.072], ["N", 0.8333, 0.6667, 0.072], ["N", 0.8333, 0.1667, 0.072], ["Ga", 0.0, 0.5, 0.1156], ["Ga", 0.1667, 0.8333, 0.1156], ["Ga", 0.0, 0.0, 0.1156], ["Ga", 0.1667, 0.3333, 0.1156], ["Ga", 0.3333, 0.6667, 0.1156], ["Ga", 0.3333, 0.1667, 0.1156], ["Ga", 0.5, 0.5, 0.1156], ["Ga", 0.6667, 0.8333, 0.1156], ["Ga", 0.5, 0.0, 0.1156], ["Ga", 0.6667, 0.3333, 0.1156], ["Ga", 0.8333, 0.6667, 0.1156], ["Ga", 0.8333, 0.1667, 0.1156], ["N", 0.1667, 0.6667, 0.1298], ["N", 0.3333, 1.0, 0.1298], ["N", 0.1667, 0.1667, 0.1298], ["N", 0.3333, 0.5, 0.1298], ["N", 0.5, 0.8333, 0.1298], ["N", 0.5, 0.3333, 0.1298], ["N", 0.6667, 0.6667, 0.1298], ["N", 0.8333, 1.0, 0.1298], ["N", 0.6667, 0.1667, 0.1298], ["N", 0.8333, 0.5, 0.1298], ["N", 0.0, 0.8333, 0.1298], ["N", 1.0, 0.3333, 0.1298], ["Ga", 0.1667, 0.6667, 0.1733], ["Ga", 0.3333, 1.0, 0.1733], ["Ga", 0.1667, 0.1667, 0.1733], ["Ga", 0.3333, 0.5, 0.1733], ["Ga", 0.5, 0.8333, 0.1733], ["Ga", 0.5, 0.3333, 0.1733], ["Ga", 0.6667, 0.6667, 0.1733], ["Ga", 0.8333, 1.0, 0.1733], ["Ga", 0.6667, 0.1667, 0.1733], ["Ga", 0.8333, 0.5, 0.1733], ["Ga", 0.0, 0.8333, 0.1733], ["Ga", 1.0, 0.3333, 0.1733], ["N", 0.0, 0.5, 0.1876], ["N", 0.1667, 0.8333, 0.1876], ["N", 0.0, 0.0, 0.1876], ["N", 0.1667, 0.3333, 0.1876], ["N", 0.3333, 0.6667, 0.1876], ["N", 0.3333, 0.1667, 0.1876], ["N", 0.5, 0.5, 0.1876], ["N", 0.6667, 0.8333, 0.1876], ["N", 0.5, 0.0, 0.1876], ["N", 0.6667, 0.3333, 0.1876], ["N", 0.8333, 0.6667, 0.1876], ["N", 0.8333, 0.1667, 0.1876], ["Ga", 0.0, 0.5, 0.2311], ["Ga", 0.1667, 0.8333, 0.2311], ["Ga", 0.0, 0.0, 0.2311], ["Ga", 0.1667, 0.3333, 0.2311], ["Ga", 0.3333, 0.6667, 0.2311], ["Ga", 0.3333, 0.1667, 0.2311], ["Ga", 0.5, 0.5, 0.2311], ["Ga", 0.6667, 0.8333, 0.2311], ["Ga", 0.5, 0.0, 0.2311], ["Ga", 0.6667, 0.3333, 0.2311], ["Ga", 0.8333, 0.6667, 0.2311], ["Ga", 0.8333, 0.1667, 0.2311], ["N", 0.1667, 0.6667, 0.2454], ["N", 0.3333, 1.0, 0.2454], ["N", 0.1667, 0.1667, 0.2454], ["N", 0.3333, 0.5, 0.2454], ["N", 0.5, 0.8333, 0.2454], ["N", 0.5, 0.3333, 0.2454], ["N", 0.6667, 0.6667, 0.2454], ["N", 0.8333, 1.0, 0.2454], ["N", 0.6667, 0.1667, 0.2454], ["N", 0.8333, 0.5, 0.2454], ["N", 0.0, 0.8333, 0.2454], ["N", 1.0, 0.3333, 0.2454], ["H", 0.3333, 1.0, 0.268], ["H", 0.1667, 0.1667, 0.268], ["H", 0.3333, 0.5, 0.268], ["H", 0.5, 0.8333, 0.268], ["H", 0.6667, 0.6667, 0.268], ["H", 0.6667, 0.1667, 0.268], ["H", 0.8333, 0.5, 0.268], ["H", 0.0, 0.8333, 0.268], ["H", 1.0, 0.3333, 0.268], ["O", 0.0391, 0.0208, 0.6634], ["O", 0.4779, 0.0296, 0.7742], ["O", 0.0587, 0.672, 0.7708], ["O", 0.8464, 0.1317, 0.6653], ["O", 0.6833, 0.6732, 0.8545], ["O", 0.2535, 0.071, 0.7716], ["Ti", 0.3332, 0.013, 0.7435], ["Hf", 0.5023, 0.3436, 0.9339], ["O", 0.1687, 0.1814, 0.7225], ["Hf", 0.9938, 0.146, 0.6901], ["O", 0.3911, 0.7206, 0.7781], ["O", 0.8526, 0.7174, 0.9595], ["Hf", 0.7633, 0.7469, 0.8083], ["O", 0.1521, 0.1078, 0.8483], ["O", 0.6474, 0.8291, 0.9586], ["O", 0.1533, 0.0051, 0.9027], ["O", 0.9233, 0.9631, 0.7174], ["Hf", 0.4525, 0.8121, 0.9314], ["O", 0.0652, 0.434, 0.8966], ["Hf", 0.337, 0.1723, 0.8736], ["O", 0.1335, 0.8131, 0.6639], ["O", 0.5857, 0.3353, 0.7834], ["O", 0.0027, 0.4835, 0.6634], ["Hf", 0.0346, 0.8408, 0.9335], ["O", 0.3535, 0.6741, 0.9617], ["Hf", 0.227, 0.2063, 0.8073], ["O", 0.6423, 0.5331, 0.906], ["O", 0.8249, 0.1618, 0.8641], ["O", 0.6041, 0.7851, 0.6648], ["O", 0.3508, 0.386, 0.7725], ["Hf", 0.0506, 0.9979, 0.7524], ["O", 0.55, 0.5184, 0.9598], ["O", 0.2693, 0.5363, 0.7238], ["O", 0.8011, 0.1505, 0.9606], ["O", 0.8562, 0.8126, 0.9046], ["O", 0.5369, 0.5031, 0.7183], ["O", 0.2675, 0.7277, 0.9108], ["O", 0.8014, 0.5852, 0.8227], ["O", 0.8535, 0.6884, 0.7121], ["O", 0.5565, 0.5862, 0.7989], ["Ti", 0.9793, 0.411, 0.7972], ["Hf", 0.3563, 0.551, 0.8047], ["O", 0.4676, 0.1695, 0.726], ["O", 0.0442, 0.0095, 0.9577], ["O", 0.0204, 0.541, 0.8251], ["Ti", 0.1627, 0.1806, 0.9354], ["O", 0.3219, 0.2966, 0.9082], ["Hf", 0.5004, 0.5733, 0.8732], ["O", 0.4838, 0.964, 0.6658], ["O", 0.7635, 0.6326, 0.7672], ["O", 0.7821, 0.2635, 0.9108], ["O", 0.5556, 0.5107, 0.6643], ["O", 0.0092, 0.1376, 0.9039], ["Hf", 0.2181, 0.6567, 0.7489], ["Hf", 0.0404, 0.7298, 0.8141], ["O", 0.4716, 0.3842, 0.8578], ["Hf", 0.6193, 0.3825, 0.829], ["Hf", 0.4286, 0.0168, 0.8208], ["O", 0.5198, 0.2265, 0.9025], ["Hf", 0.57, 0.8898, 0.757], ["O", 0.6979, 0.0856, 0.7445], ["O", 0.3693, 0.8481, 0.7292], ["O", 0.0304, 0.5136, 0.9569], ["O", 0.6629, 0.328, 0.6653], ["O", 0.4127, 0.0443, 0.8655], ["O", 0.3914, 0.1876, 0.8238], ["Hf", 0.8199, 0.612, 0.8758], ["O", 0.6279, 0.2899, 0.9593], ["Ti", 0.9338, 0.2543, 0.8969], ["O", 0.7363, 0.4088, 0.8664], ["Ti", 0.1195, 0.4772, 0.6879], ["O", 0.0576, 0.5811, 0.7185], ["O", 0.2388, 0.8561, 0.8174], ["O", 0.1528, 0.4746, 0.7772], ["O", 0.6971, 0.4008, 0.7281], ["O", 0.3325, 0.2016, 0.9587], ["O", 0.1432, 0.3343, 0.6669], ["Hf", 0.7665, 0.0479, 0.824], ["O", 0.9769, 0.6524, 0.9077], ["O", 0.022, 0.3149, 0.7165], ["O", 0.9835, 0.7935, 0.8543], ["O", 0.8973, 0.2309, 0.8062], ["O", 0.3613, 0.2073, 0.6656], ["Hf", 0.013, 0.852, 0.6871], ["O", 0.1596, 0.8214, 0.9596], ["Hf", 0.6858, 0.6997, 0.9354], ["Ti", 0.658, 0.1427, 0.942], ["O", 0.7007, 0.8894, 0.7893], ["O", 0.1463, 0.2988, 0.9582], ["O", 0.4066, 0.6277, 0.8446], ["O", 0.8501, 0.9371, 0.8386], ["O", 0.0753, 0.1666, 0.7761], ["Hf", 0.888, 0.5698, 0.7403], ["O", 0.8504, 0.3935, 0.7687], ["O", 0.5276, 0.6991, 0.9084], ["O", 0.1492, 0.9147, 0.726], ["O", 0.2292, 0.3669, 0.8237], ["O", 0.9683, 0.858, 0.7908], ["Hf", 0.6318, 0.1593, 0.8757], ["O", 0.5708, 0.9664, 0.8364], ["O", 0.2973, 0.6429, 0.6671], ["O", 0.59, 0.0105, 0.9085], ["O", 0.5002, 0.9865, 0.9604], ["Hf", 0.5219, 0.3297, 0.689], ["Hf", 0.5671, 0.4802, 0.7609], ["Hf", 0.1792, 0.3385, 0.7443], ["O", 0.5836, 0.7873, 0.7216], ["Hf", 0.6675, 0.6767, 0.6919], ["O", 0.6356, 0.2111, 0.8293], ["Ti", 0.0969, 0.5854, 0.9208], ["Hf", 0.6535, 0.2333, 0.7542], ["O", 0.8304, 0.7426, 0.661], ["Hf", 0.9856, 0.9666, 0.8728], ["Hf", 0.453, 0.8066, 0.6879]]}, "definitions": "The barrier for holes is the channel's valence edge less the insulator's, and that for electrons is the insulator's conduction edge less the channel's. By our own rule, the glass's valence edge passes over one filled level for every 20 anions, which in oxides usually puts it 0.2 to 0.7 eV under the highest, and with nitrogen can put it further. Its conduction edge passes over up to as many empty levels that are spread over fewer than ten atoms.", "run_times": ["r²SCAN and HSE06 on the channel's crystal (4 atoms): 11 s on 16 vCPUs (Intel Xeon).", "melt, quench and vibrations of the glass with PET-MAD, 6 runs (105 atoms): 1,038 to 2,885 s each on 4 vCPUs (AMD EPYC, Intel Xeon).", "r²SCAN relaxation of the glass in the DFT code, 6 runs (105 atoms): 262 to 854 s each on 16 vCPUs (AMD EPYC, Intel Xeon).", "levels of the glass in the DFT code, once with HSE06 and twice with dielectric-dependent PBE0, 6 runs (105 atoms): 416 to 771 s each on 16 vCPUs (AMD EPYC, Intel Xeon).", "melt and quench of the insulator on the channel with PET-MAD, 10 runs (282 atoms): 707 to 2,225 s each on 16 vCPUs (AMD EPYC, Intel Xeon).", "r²SCAN relaxation of the stack in the DFT code, 10 runs (372 atoms): 356 to 1,303 s each on 16 vCPUs (AMD EPYC, Intel Xeon)."]}